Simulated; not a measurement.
{"material": "amorphous SiO₂/largely crystalline HfO₂ with an oxide layer of 75% La and 25% Tl", "family": "dipole layers between amorphous silica and largely crystalline hafnia", "design": {"dopant": "Tl", "codopant": "La", "share": 75}, "added_cations_1e14_per_cm2": {"La": 5.44, "Tl": 1.81}, "method": "Learned potentials made this structure. NEP89 quenched the two films, and PET-MAD relaxed them, and then, with every mass set to 25 u, melted the middle of the stack at 5000 K, held it at 3200 K for 4.5 ps, cooled it to 1400 K in 9 ps and then to 100 K, and relaxed it. r²SCAN at 500 eV (PAW, Γ point, dipole correction) then relaxed it for up to 12 steps, towards 0.12 eV/Å. Atoms tagged 0 stayed where the potentials put them, and those tagged 2 moved as one body. The undoped stacks' and crystalline oxides' values were calculated beforehand in the DFT code, with the same PAW files. A threshold shift is the vacuum step of a blank, which is the same stack with a layer of HfO₂, less this stack's.", "check_against_measurements": "This method missed its check: for six elements, differences between mean shifts were 0.32 V off, where 0.25 was allowed and predicting no change gives 0.44. That supports a large change's direction, and not its size. The other quantities are unchecked. No measured shift was compared for Tl.", "limits": "There is no silicon channel, gate metal or fixed charge, and the layer was put at the interface by hand. The potentials have no explicit long-range electrostatics. PET-MAD's energies favour large dipoles more than r²SCAN's do, so it probably exaggerates differences between layers. The slab's free faces can set its gap. The melt's height is fixed by an assumed volume for each oxide, which the added thickness mostly repeats.", "note": "This is one small glass. Its step scatters from glass to glass by 0.6 to 1.2 V, depending on the layer, so only the mean of many is a prediction. A state's shares are as the DFT code divides it among the atoms, and another division would give other shares.", "zero_of_the_shifts": "The blank only adds HfO₂ to HfO₂, which should shift nothing, yet its vacuum step lies 0.26 ± 0.05 V from that of the stack with no layer, for an unknown cause. So the zero of these shifts is unsure by about that much, and those from the blank were mostly more negative than the measured ones.", "threshold_shift_of_all_cells_V": {"mean": -0.825, "standard_error": 0.069, "cells": 127, "mean_from_the_stack_with_no_layer": -0.556}, "r2SCAN": {"vacuum_step_hafnia_less_silica_eV": -1.604, "slab_gap_eV": 3.554, "highest_filled_state_shares": {"O": 0.61, "Si": 0.01, "Hf": 0.01, "La": 0.05, "Tl": 0.33}, "lowest_empty_state_shares": {"O": 0.4, "Si": 0.0, "Hf": 0.6, "La": 0.0, "Tl": 0.0}, "threshold_shift_V": -0.291, "largest_force_left_eV_per_angstrom": 0.092, "dopants": {"La": {"effective_coordination_number": 5.02, "oxygen_bond_angstrom": 2.396, "share_of_its_oxygens_on_Si": 0.37, "share_of_its_oxygens_on_Hf": 0.47}, "Tl": {"effective_coordination_number": 3.04, "oxygen_bond_angstrom": 2.573, "share_of_its_oxygens_on_Si": 0.57, "share_of_its_oxygens_on_Hf": 0.29}}, "Si_O_Si_bridges": 45, "oxygens_on_one_Si": 6, "O_O_bonds": 0}, "structure_from_the_learned_potentials": {"cell_angstrom": [10.5, 10.5, 30.0], "elements": "O O O O Si Si O Si Si Si Si O O Si O O O O Si O O O Si O O O Si Si O Si Si Si Si O O O O Si O O O Si O Si O O O O Si O O O O O O Si Si O Si O O O O O Si O O O O Si O O Hf O O O O O O O O O O O O O O Hf O Hf O Hf O O Hf O O O O O Hf Hf O Hf O O O O O Hf O Hf Hf Hf O Hf O Hf O Hf O O O O O O Hf Hf Hf O Hf O O O Hf Hf Hf O O O O Hf Hf O O La O O La O La O La O La O O Tl O O La Tl", "tags": "111001101011111101001001001001000101011101111011100000110100111010100101112111121122211222112212121121212222222112221212121211122212112121121112111111111111111111", "positions_angstrom": [[2.563, 2.378, 12.386], [1.313, 4.342, 14.134], [4.355, 2.824, 14.504], [1.158, 9.436, 7.552], [10.282, 9.322, 8.358], [7.051, 6.084, 12.481], [8.827, 4.166, 15.38], [3.871, 9.848, 6.867], [1.696, 1.613, 11.257], [7.702, 5.45, 6.818], [3.872, 0.192, 9.756], [4.231, 6.724, 11.114], [1.622, 4.962, 11.467], [9.666, 7.563, 13.428], [4.237, 8.522, 13.006], [1.342, 2.708, 10.125], [6.388, 6.367, 6.619], [0.453, 0.775, 11.887], [8.786, 3.986, 9.211], [4.925, 8.612, 6.697], [10.218, 4.629, 9.58], [4.45, 1.598, 9.188], [5.206, 7.167, 7.38], [8.478, 0.038, 11.53], [5.641, 7.363, 8.945], [8.546, 9.056, 5.779], [4.224, 6.938, 12.707], [4.771, 2.083, 7.675], [7.656, 3.997, 6.084], [1.231, 4.326, 10.047], [1.164, 9.407, 5.941], [3.706, 4.853, 8.275], [9.131, 0.048, 6.182], [4.885, 4.885, 9.405], [3.899, 6.18, 7.339], [7.979, 3.523, 10.513], [9.299, 10.493, 7.811], [8.112, 3.286, 12.11], [6.423, 10.035, 13.058], [9.497, 7.668, 15.017], [9.624, 7.906, 7.898], [10.003, 10.014, 11.455], [2.935, 6.231, 13.368], [7.698, 0.554, 12.879], [4.868, 10.043, 10.879], [0.422, 7.996, 5.532], [2.507, 0.424, 10.554], [6.759, 6.138, 10.911], [5.395, 6.262, 10.082], [3.931, 3.467, 7.443], [6.352, 2.299, 7.543], [4.395, 0.877, 6.632], [0.125, 0.099, 5.475], [2.744, 9.601, 5.682], [8.626, 0.657, 14.176], [3.269, 1.864, 13.781], [9.46, 7.758, 6.262], [10.155, 8.88, 12.6], [7.792, 2.586, 6.889], [8.871, 6.288, 6.042], [7.353, 4.552, 12.89], [7.125, 2.05, 12.533], [8.222, 7.101, 12.816], [8.246, 1.367, 5.899], [4.907, 9.926, 12.508], [8.867, 2.793, 8.1], [4.034, 0.5, 13.308], [2.251, 5.004, 8.974], [7.91, 5.144, 8.424], [1.504, 5.44, 12.994], [3.472, 9.816, 8.454], [10.388, 9.456, 9.973], [1.876, 2.355, 18.493], [3.929, 9.358, 16.137], [1.482, 9.517, 24.522], [5.601, 6.008, 20.617], [0.606, 7.95, 18.799], [7.199, 5.919, 17.112], [0.798, 3.086, 17.078], [6.725, 6.019, 24.525], [3.14, 9.474, 20.891], [2.763, 4.373, 18.97], [1.797, 7.767, 22.705], [9.54, 9.522, 24.472], [9.536, 6.026, 24.48], [6.813, 2.422, 16.866], [8.407, 2.511, 20.825], [5.577, 0.769, 24.094], [4.327, 4.276, 22.512], [8.169, 6.022, 23.003], [5.666, 9.48, 20.534], [4.547, 7.735, 20.39], [4.327, 0.769, 22.507], [7.052, 4.271, 22.709], [7.093, 5.941, 19.155], [7.052, 0.77, 22.709], [3.111, 6.107, 20.836], [4.283, 6.029, 24.47], [8.403, 6.015, 20.852], [0.358, 5.852, 20.164], [5.581, 4.271, 24.097], [4.415, 0.645, 20.402], [7.051, 7.771, 22.712], [4.277, 4.379, 20.361], [1.8, 0.769, 22.705], [9.579, 0.771, 22.519], [9.539, 2.52, 24.474], [6.726, 9.521, 24.525], [1.797, 4.273, 22.7], [2.915, 9.518, 22.989], [4.284, 9.522, 24.462], [9.83, 0.802, 20.325], [1.83, 9.495, 19.28], [0.334, 0.769, 24.1], [9.578, 4.273, 22.52], [5.576, 7.77, 24.098], [8.452, 0.724, 18.855], [0.335, 4.27, 24.101], [0.474, 2.654, 20.18], [0.332, 7.768, 24.103], [0.44, 9.562, 20.745], [1.481, 6.016, 24.523], [8.444, 9.516, 20.837], [1.482, 2.523, 24.516], [0.705, 0.586, 18.703], [3.513, 2.488, 20.79], [7.328, 2.527, 18.74], [2.917, 6.021, 22.992], [8.167, 9.521, 23.001], [4.284, 2.522, 24.461], [9.716, 4.202, 20.451], [6.726, 2.52, 24.521], [5.895, 1.141, 19.178], [3.208, 7.843, 18.816], [8.169, 2.52, 23.0], [9.747, 7.8, 20.378], [2.916, 2.522, 22.987], [4.702, 5.532, 16.003], [5.962, 3.997, 19.258], [9.579, 7.768, 22.519], [8.386, 7.772, 18.906], [1.902, 6.258, 18.913], [7.136, 9.493, 19.103], [4.326, 7.769, 22.509], [9.601, 3.16, 12.6], [9.57, 5.806, 16.588], [5.891, 7.661, 18.807], [3.243, 0.447, 18.786], [4.844, 0.841, 16.688], [1.417, 5.952, 17.05], [2.807, 4.289, 15.987], [2.092, 1.485, 14.813], [6.464, 4.148, 15.374], [6.653, 9.676, 17.175], [5.355, 7.672, 16.491], [3.493, 2.523, 17.32], [0.286, 6.474, 13.054], [1.959, 9.305, 14.861], [8.596, 4.303, 18.776], [5.667, 6.408, 13.326], [10.302, 2.472, 14.682], [9.131, 9.916, 16.271]]}, "structure_after_r2SCAN": {"cell_angstrom": [10.5, 10.5, 30.0], "elements": "O O O O Si Si O Si Si Si Si O O Si O O O O Si O O O Si O O O Si Si O Si Si Si Si O O O O Si O O O Si O Si O O O O Si O O O O O O Si Si O Si O O O O O Si O O O O Si O O Hf O O O O O O O O O O O O O O Hf O Hf O Hf O O Hf O O O O O Hf Hf O Hf O O O O O Hf O Hf Hf Hf O Hf O Hf O Hf O O O O O O Hf Hf Hf O Hf O O O Hf Hf Hf O O O O Hf Hf O O La O O La O La O La O La O O Tl O O La Tl", "tags": "111001101011111101001001001001000101011101111011100000110100111010100101112111121122211222112212121121212222222112221212121211122212112121121112111111111111111111", "positions_angstrom": [[2.587, 2.385, 12.377], [1.327, 4.351, 14.124], [4.385, 2.833, 14.498], [1.158, 9.436, 7.552], [10.282, 9.322, 8.358], [7.038, 6.091, 12.478], [8.854, 4.188, 15.382], [3.871, 9.848, 6.867], [1.705, 1.62, 11.256], [7.702, 5.45, 6.818], [3.874, 0.194, 9.754], [4.226, 6.725, 11.105], [1.609, 4.995, 11.463], [9.644, 7.582, 13.424], [4.233, 8.538, 12.993], [1.346, 2.725, 10.136], [6.388, 6.367, 6.619], [0.464, 0.78, 11.889], [8.786, 3.986, 9.211], [4.925, 8.612, 6.697], [10.214, 4.633, 9.58], [4.45, 1.598, 9.188], [5.206, 7.167, 7.38], [8.485, 0.058, 11.512], [5.641, 7.363, 8.945], [8.546, 9.056, 5.779], [4.214, 6.953, 12.694], [4.771, 2.083, 7.675], [7.656, 3.997, 6.084], [1.228, 4.341, 10.051], [1.164, 9.407, 5.941], [3.706, 4.853, 8.275], [9.131, 0.048, 6.182], [4.889, 4.884, 9.401], [3.899, 6.18, 7.339], [7.963, 3.531, 10.506], [9.299, 10.493, 7.811], [8.09, 3.29, 12.101], [6.44, 10.027, 13.047], [9.464, 7.692, 15.013], [9.624, 7.906, 7.898], [10.007, 10.027, 11.45], [2.918, 6.266, 13.357], [7.705, 0.562, 12.862], [4.876, 10.046, 10.871], [0.422, 7.996, 5.532], [2.513, 0.431, 10.548], [6.754, 6.139, 10.908], [5.392, 6.262, 10.079], [3.931, 3.467, 7.443], [6.352, 2.299, 7.543], [4.395, 0.877, 6.632], [0.125, 0.099, 5.475], [2.744, 9.601, 5.682], [8.63, 0.669, 14.162], [3.297, 1.879, 13.768], [9.46, 7.758, 6.262], [10.138, 8.891, 12.597], [7.792, 2.586, 6.889], [8.871, 6.288, 6.042], [7.345, 4.559, 12.888], [7.107, 2.05, 12.519], [8.193, 7.119, 12.827], [8.246, 1.367, 5.899], [4.923, 9.934, 12.497], [8.867, 2.793, 8.1], [4.059, 0.51, 13.303], [2.251, 5.004, 8.974], [7.91, 5.144, 8.424], [1.492, 5.466, 12.994], [3.472, 9.816, 8.454], [10.394, 9.462, 9.972], [1.864, 2.323, 18.499], [3.967, 9.339, 16.082], [1.454, 9.478, 24.516], [5.56, 5.972, 20.602], [0.568, 7.916, 18.788], [7.19, 5.892, 17.105], [0.794, 3.03, 17.084], [6.697, 5.979, 24.519], [3.103, 9.446, 20.889], [2.724, 4.345, 18.984], [1.769, 7.727, 22.699], [9.512, 9.482, 24.466], [9.508, 5.987, 24.474], [6.814, 2.398, 16.873], [8.383, 2.478, 20.824], [5.549, 0.73, 24.088], [4.299, 4.237, 22.506], [8.141, 5.983, 22.997], [5.631, 9.438, 20.529], [4.516, 7.702, 20.379], [4.299, 0.73, 22.501], [7.025, 4.232, 22.703], [7.055, 5.894, 19.154], [7.024, 0.731, 22.703], [3.078, 6.073, 20.838], [4.255, 5.99, 24.464], [8.35, 5.973, 20.852], [0.308, 5.835, 20.171], [5.553, 4.231, 24.091], [4.39, 0.604, 20.384], [7.023, 7.731, 22.706], [4.244, 4.34, 20.351], [1.772, 0.73, 22.699], [9.551, 0.731, 22.513], [9.511, 2.481, 24.468], [6.698, 9.481, 24.519], [1.77, 4.234, 22.694], [2.887, 9.479, 22.983], [4.256, 9.482, 24.456], [9.81, 0.77, 20.326], [1.798, 9.457, 19.277], [0.306, 0.729, 24.094], [9.55, 4.234, 22.514], [5.549, 7.73, 24.092], [8.446, 0.689, 18.856], [0.307, 4.23, 24.095], [0.447, 2.642, 20.184], [0.304, 7.728, 24.097], [0.408, 9.51, 20.746], [1.453, 5.976, 24.517], [8.413, 9.482, 20.828], [1.454, 2.483, 24.51], [0.69, 0.564, 18.743], [3.494, 2.445, 20.782], [7.314, 2.488, 18.743], [2.89, 5.981, 22.986], [8.139, 9.481, 22.995], [4.256, 2.482, 24.455], [9.682, 4.172, 20.447], [6.698, 2.481, 24.515], [5.894, 1.096, 19.19], [3.177, 7.803, 18.822], [8.141, 2.481, 22.994], [9.717, 7.757, 20.364], [2.888, 2.482, 22.981], [4.7, 5.528, 16.009], [5.936, 3.947, 19.274], [9.552, 7.728, 22.513], [8.367, 7.72, 18.897], [1.87, 6.233, 18.932], [7.111, 9.455, 19.107], [4.298, 7.73, 22.503], [9.578, 3.154, 12.585], [9.572, 5.847, 16.597], [5.869, 7.626, 18.803], [3.237, 0.388, 18.766], [4.841, 0.834, 16.682], [1.4, 5.907, 17.078], [2.809, 4.272, 16.005], [2.125, 1.506, 14.808], [6.482, 4.154, 15.389], [6.683, 9.646, 17.171], [5.391, 7.656, 16.45], [3.489, 2.51, 17.351], [0.259, 6.483, 13.069], [1.994, 9.334, 14.813], [8.565, 4.271, 18.774], [5.652, 6.415, 13.319], [10.31, 2.484, 14.66], [9.142, 9.935, 16.279]]}, "run_times": ["melt and quench of 2 cells with the learned potential PET-MAD, 64 runs (162 atoms): 4,202 to 8,250 s each on 4 vCPUs (AMD EPYC).", "r²SCAN relaxation, 127 runs (162 atoms): 141 to 1,299 s each on 16 vCPUs (AMD EPYC, Intel Xeon).", "HSE06 single point, 4 runs (162 atoms): 503 to 770 s each on 16 vCPUs (AMD EPYC, Intel Xeon)."]}